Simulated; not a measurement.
{"formula": "SrW2O6", "space_group": "C2/m", "property": "electronic permittivity and Born charges", "method": {"name": "HSE06 perturbation theory, with the ions held, on the structure from r²SCAN+U (U = 3 eV on W), in its magnetic order", "program": "dft", "known_error": "In our tests of HSE06 on 15 magnetic insulators, beside four in which it gave no value or didn't finish, the electronic permittivity was typically 6% from the measured one, and no crystal's mean error was much over 10%, except in two compounds of Eu, whose values were 20 and 51% too high, but no tested crystal had a moment on a 4d or 5d metal."}, "notes": ["The indices and the reflectance, at normal incidence, hold well below the gap and above the vibrations, and the polarisability is by Clausius and Mossotti's relation. A single permittivity is a mean over directions, and the single index and the reflectance follow from the mean electronic permittivity. The principal indices are listed lowest first, and the birefringence is their spread.", "Tensors have x along a and y in the plane of a and b, and a Born tensor is that of the atom at its site's listed position, with a row for each direction of the field. An element's sites are numbered in the structure's order.", "The structure's stability wasn't tested in HSE06.", "The values leave out spin–orbit coupling.", "The remaining notes are on the crystal's structure and ground state.", "The gap in r²SCAN+U may be too narrow, but a U on Mo or W can also open a gap in a crystal that is really a metal.", "The magnetic orders were compared without spin–orbit coupling, which is strong on W, and can change which is lowest.", "r²SCAN+U can choose the wrong magnetic order, or give one to a crystal that really has none.", "A U can give moments to a compound with one d electron that really has none, as it does the metal SrVO₃, and VO₂, whose ions really pair."], "caution": "The crystal's structure or ground state is in some doubt; see the notes after the results.", "structure": {"cell": {"a": 5.118, "b": 9.613, "c": 5.268, "beta": 92.09}, "sites": [["Sr", "2a", 0, 0, 0], ["W", "4h", 0, 0.3416, 0.5], ["O", "4i", 0.3828, 0, 0.7075], ["O", "8j", 0.191, 0.1863, 0.2993]], "relaxed_in": "r²SCAN+U (U = 3 eV on W)", "starting_structure": "a calculated one from the Alexandria database"}, "values": {"electronic_permittivity": 4.29, "refractive_index": 2.07, "principal_refractive_indices": [1.716, 2.19, 2.268], "birefringence": 0.553, "reflectance_below_the_gap": 0.122, "electronic_polarisability_Å3_per_formula_unit": 16.2, "electronic_permittivity_tensor": [[5.1, 0, 0.32], [0, 4.8, 0], [0.32, 0, 2.99]], "born_charges_e": [{"site": "Sr", "mean": 2.78, "tensor": [[2.69, 0, 0.29], [0, 2.38, 0], [0, 0, 3.28]]}, {"site": "W", "mean": 5.39, "tensor": [[6.4, 0, 1.67], [0, 6.66, 0], [0.68, 0, 3.11]]}, {"site": "O1", "mean": -2.36, "tensor": [[-1.45, 0, 0.57], [0, -4.1, 0], [0.51, 0, -1.52]]}, {"site": "O2", "mean": -2.21, "tensor": [[-3.15, 0.86, -1.2], [0.77, -1.87, -0.22], [-0.59, -0.41, -1.61]]}]}, "ground_state": {"method": "r²SCAN+U", "program": "dft", "energy_above_hull_meV_per_atom": 80, "magnetic_order": "ferromagnetic", "kind_of_order_is_decided_in_this_method": false}, "notes_on_the_results": {"notes": ["The remaining notes are on the crystal's structure and ground state.", "Started from a learned potential's guess instead, DFT relaxes the crystal into another form, with space group C2/m and 14.03 Å³ per atom, which is 4 meV per atom lower.", "The magnetic order is undecided, since the lowest states are too close to rank with confidence.", "The gap depends on the order: in r²SCAN+U and on the same k-points, another state, with opposed spins and no net moment, has a gap that is 0.14 eV wider.", "A U works against bonds between atoms of Mo or W, and favours moments in their place: in our tests with r²SCAN, it removed the pairs of MoO₂'s measured structure, and took the real La₂Mo₂O₇ from 9 to 67 meV per atom above the hull. Here such atoms have moments and lie near enough to bond, so those moments, the structure and any gap may be false, and the crystal may seem more stable than it is."]}, "run_times": {"this_property": ["HSE06 single point (9 atoms, 36 k-points, spin-polarised): 40 s on 16 vCPUs (AMD EPYC).", "HSE06 DFPT permittivity and Born charges with their ground state (9 atoms, 36 k-points, spin-polarised): 11 min on 16 vCPUs (AMD EPYC).", "Together these used 3.1 vCPU-hours."]}}